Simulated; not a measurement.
{"step": "CNH* → NH* + C*", "face": "IrSi(011)", "about": "Part of a network of reactions for the thermal atomic layer deposition of IrSi on itself. The slab was cut from the crystal at rev-vdW-DF2's lattice (a = 5.556, b = 3.295, c = 6.265 Å), and is 7.4 Å thick, with its lowest 50% of atoms held and Si outermost. In rev-vdW-DF2 it had the lowest surface energy, by only 1 to 3%, of 38 endings of 9 low-index faces that aren't polar, each in its smallest cell, at chemical potentials midway between those of the film's equilibria with its two neighbouring solids. In rev-vdW-DF2's tests of this slab with Cl, CO and an adatom, a finer k-mesh than the energies' moved an energy of adsorption by up to 0.03 eV (1.6%), and more held layers by 0.07 eV (4.1%), where the percentages are of those energies' mean size.", "method": "Plane-wave PAW DFT in our DFT code. rev-vdW-DF2 made the structures and vibrations, from starts that learned potentials proposed, and r²SCAN+rVV10, optB88-vdW and RPBE are single points on those structures. optB88-vdW is close kin to rev-vdW-DF2, so their agreement shows little, and RPBE has no dispersion, so it binds large fragments too weakly. A star marks what is adsorbed. Each fragment is alone in its cell on a clean face, where a film that grows is crowded and rough. Energies are electronic, with no zero-point energy unless they say so. The slab is Ir48Si48, with its lowest 48 atoms held, in a cell of 1.57 nm² by 22.5 Å, with a dipole correction. Its k-mesh is 2×2 shifted for structures and 2×2 shifted for energies, which are extrapolated from a Gaussian smearing of 0.2 eV. Each energy had a search for lower electronic states. rev-vdW-DF2's also tested for a magnet, and the other methods have spin only where it found one. Wavenumbers are with the slab held still, so by the reduced mass the stretch of a bond to one of its atoms is too low, by up to about half where that atom is much the lighter. Reactants and products are each at their lowest found, and apart, from runs that aren't among those timed here. Atoms count as bonded within 1.22 times the sum of their covalent radii plus 0.1 Å, and hollows of different stacking aren't told apart.", "search": "The learned potential PET-MAD began 18 scans and 40 guesses with the bonds half made, and refined the lowest, which it also tried at 24 other places. Another learned potential climbed from 32 copies of the lowest tops. DFT tried 2 of the lowest paths, and a lower one may exist. Moves between sites and conformers are taken to be faster than the step. One calculator jumped between all these structures, which is the likely cause of any warning on its trajectory's energy.", "known_errors": ["Against 15 barriers of small molecules on Ru, Rh, Ir and NiAl, derived from measurements (three are those of functionals that match molecular beams, one of them RPBE), the mean absolute error was 0.41 eV (46% of the mean size) in rev-vdW-DF2, 0.50 (55%) in r²SCAN+rVV10, 0.35 (39%) in optB88-vdW and 0.16 (18%) in RPBE. On average rev-vdW-DF2 put the 7 from the gas 0.56 eV (77%) too low, the 5 splittings on the surface 0.29 eV (31%) too low and the 3 recombinations 0.28 eV (22%) too high. In rev-vdW-DF2, 29 differences between them of over 0.2 eV (0.87 on average) were 58% off, and 86% had the right sign. So rev-vdW-DF2 missed our pass mark (0.2 eV and 25%, with differences under 50% off and 85% right in sign). RPBE met it. Trends between faces are barely tested. No measured case had a halogen, a precursor or a large ligand, or was on Mo or a silicide.", "A random 162 steps were searched again on PET-MAD alone, about three times as hard and from another seed. In rev-vdW-DF2 its top was over 0.1 eV lower (about 14% of a typical barrier) in 24, and that much higher in 11. Only 10 of the lower ones were converged saddles that lead to the products, and those were at most 0.5 eV lower.", "As a test of the program alone, VASP made r²SCAN+rVV10 single points on the same structures for 1099 steps of smaller fragments without spin. Its barriers differed from our DFT code's by a mean 0.004 eV (0.6% of their mean size), and by at most 0.03."], "outcome": "The top is a saddle that was converged on DFT's forces, with a negative curvature along its mode. DFT relaxations from its two sides gave the structures before and after it. Those could stop at 0.05 eV/Å, so either may be a shelf and no true minimum.", "top_above_the_reactants_eV": {"rev-vdW-DF2": 2.27, "r²SCAN+rVV10": 2.33, "optB88-vdW": 2.28, "RPBE": 2.34, "range": "0.07 eV, 3% of their mean size (0.06 eV without RPBE)"}, "reaction_energy_eV": {"rev-vdW-DF2": 1.74, "r²SCAN+rVV10": 1.49, "optB88-vdW": 1.86, "RPBE": 1.78, "range": "0.37 eV, 22% of their mean size (0.37 eV without RPBE)", "signs": "agree"}, "rates": {"about": "By transition-state theory, at kT/h over the highest in free energy of the top and the two sides, with no tunnelling, diffusion or count of equivalent paths. Where two fragments meet, a constant is per site, and is to be multiplied by both coverages. The adsorbate's atoms vibrate harmonically on a rigid slab, with imaginary modes and those under 50 cm⁻¹ raised to that, which understates the entropy of what is loosely bound.", "°C": [200, 300, 400], "forward": {"rev-vdW-DF2_zero_point_change_to_the_top_eV": -0.09, "rev-vdW-DF2_prefactor_over_the_top_at_300_°C_per_s": "9.4e+12", "log10_rate_constant_per_s": {"rev-vdW-DF2": [-10.3, -6.2, -3.3], "r²SCAN+rVV10": [-11.0, -6.8, -3.8], "optB88-vdW": [-10.4, -6.3, -3.4], "RPBE": [-11.0, -6.8, -3.8], "range": [0.7, 0.6, 0.5], "range_without_RPBE": [0.7, 0.6, 0.5]}}, "backward": {"rev-vdW-DF2_zero_point_change_to_the_top_eV": -0.03, "rev-vdW-DF2_prefactor_over_the_top_at_300_°C_per_s": "6.4e+12", "log10_rate_constant_per_s": {"rev-vdW-DF2": [7.4, 8.4, 9.1], "r²SCAN+rVV10": [4.1, 5.7, 6.8], "optB88-vdW": [8.6, 9.4, 9.9], "RPBE": [7.2, 8.2, 8.9], "range": [4.5, 3.7, 3.1], "range_without_RPBE": [4.5, 3.7, 3.1]}}}, "in_rev-vdW-DF2": {"apart": {"CNH*": "C to 2 Ir and 1 Si; N to 1 Si", "C*": "C to 2 Ir and 2 Si", "NH*": "N to 1 Ir and 1 Si"}, "along_the_path": {"before": {"eV_against_the_top_on_the_structures_mesh": -2.29, "parting_C1–N2_Å": 1.32, "bonded": "C to 2 Ir and 1 Si; N to 1 Si"}, "top": {"eV_against_the_top_on_the_structures_mesh": 0.0, "parting_C1–N2_Å": 2.2, "bonded": "C to 2 Ir; N to 1 Ir and 1 Si"}, "after": {"eV_against_the_top_on_the_structures_mesh": -0.16, "parting_C1–N2_Å": 2.99, "bonded": "C to 2 Ir; N to 1 Ir and 1 Si"}}, "at_the_top": {"bonds_to_the_slab_Å": {"C1–Ir(s)": [1.93, 1.96], "N2–Si(s)": [1.73], "N2–Ir(s)": [2.17]}, "own_bonds_Å": {"N2–H3": 1.02}, "bader_charge_e": -1.23, "bader_charges_e": {"C1": -0.27, "N2": -1.34, "H3": 0.39}, "work_function_eV": {"clean": 4.95, "with_it": 4.85}, "d_band_centre_of_the_bonded_atoms_when_clean_eV": -2.12, "largest_move_of_a_slab_atom_Å": 0.31, "wavenumbers_cm-1": "225i 287 339 505 587 656 691 812 3397", "structure_Å": "C1 0.00 0.00 0.83; N2 -0.25 -2.18 1.05; H3 -0.48 -2.59 1.96; Ir(s) 1.34 0.08 -0.56; Ir(s) -1.19 1.06 -0.30; Ir(s) -0.94 -3.33 -0.65; Si(s) 1.23 -2.27 0.16"}}, "run_times": ["a search for a fragment's poses with the learned potential PET-MAD (99 atoms): 213 s on 16 vCPUs (AMD EPYC).", "a search for a step's saddles with the learned potential PET-MAD (99 atoms): 958 s on 16 vCPUs (AMD EPYC).", "rev-vdW-DF2 search for a saddle and its ends in our DFT code, with the learned potential PET-MAD choosing the steps (99 atoms): 652 s on 16 vCPUs (AMD EPYC).", "rev-vdW-DF2 relaxation of a slab in our DFT code (96 atoms): 55 s on 16 vCPUs (AMD EPYC).", "rev-vdW-DF2 single point on a slab in our DFT code, with a search for lower electronic states, 3 runs (96 to 99 atoms): 24 to 532 s each on 16 vCPUs (AMD EPYC).", "r²SCAN+rVV10 single point on a slab in our DFT code, with a search for lower electronic states, 2 runs (96 to 99 atoms): 126 to 137 s each on 16 vCPUs (AMD EPYC).", "optB88-vdW single point on a slab in our DFT code, with a search for lower electronic states, 2 runs (96 to 99 atoms): 24 to 37 s each on 16 vCPUs (AMD EPYC).", "RPBE single point on a slab in our DFT code, with a search for lower electronic states, 2 runs (96 to 99 atoms): 22 to 27 s each on 16 vCPUs (AMD EPYC).", "searches for saddles and their ends with a learned potential, and not DFT (99 atoms): 18 s on one shared H100.", "rev-vdW-DF2 force constants of an adsorbate by finite differences in our DFT code (99 atoms): 578 s on 16 vCPUs (Intel Xeon)."]}